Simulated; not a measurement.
{"formula": "CsBePaS4", "space_group": "P2_1/m", "property": "effective masses", "method": {"name": "r²SCAN+rVV10 without spin–orbit coupling or phonons, as the bare bands' conductivity masses, averaged over each edge's carriers at 300 K", "program": "The DFT code and BoltzTraP2 26.3.1"}, "notes": ["A carrier's mass is the harmonic mean over directions.", "The distance to the next band is the least at one k-point, among the states within 0.1 eV of the edge.", "Values are capped at 50 mₑ. A heavier mass is only rough, and the interpolation's noise can make it far too light.", "In reality an actinide's 5f bands are much changed by spin–orbit coupling and by correlation, which are left out, so the figures for any edge that is made of them are only a rough guide.", "Coordinates of k are in the reciprocal axes of the conventional cell.", "The remaining notes are on the crystal's structure and ground state.", "Few compounds of Pa have been made, so a missing competing phase is likelier than usual.", "The gap in r²SCAN+rVV10 is typically 20 to 30% too narrow, by our tests.", "With spin–orbit coupling a gap in r²SCAN+rVV10 is usually too narrow, so it needn't be nearer the real one than the gap without."], "caution": "Some of these results are doubtful; see the notes after them.", "structure": {"cell": {"a": 6.101, "b": 6.432, "c": 9.192, "beta": 107.87}, "sites": [["Cs", "2e", 0.2034, 0.25, 0.4467], ["Be", "2e", 0.1305, 0.25, 0.8423], ["Pa", "2e", 0.6865, 0.25, 0.9474], ["S", "2e", 0.1333, 0.25, 0.0697], ["S", "2e", 0.7954, 0.25, 0.6955], ["S", "4f", 0.3296, 0.5037, 0.8096]], "relaxed_in": "r²SCAN+rVV10", "starting_structure": "a calculated one from the Alexandria database"}, "values": {"electron_mass_mₑ": 9.4, "electron_masses_by_direction_mₑ": {"along a": 5.0, "along b": 8.7, "normal to the ab plane": "over 50"}, "electron_density_of_states_mass_mₑ": 16, "effective_density_of_conduction_states_at_300_K_per_cm3": 1.7e+21, "conduction_bottom_at": "zone-boundary point k = (0.5, 0, −0.5)", "distance_to_the_next_conduction_band_eV": 0.0, "hole_mass_mₑ": 0.61, "hole_masses_by_direction_mₑ": {"along b": 0.24, "along a": 1.4, "normal to the ab plane": "over 50"}, "hole_density_of_states_mass_mₑ": 1.7, "effective_density_of_valence_states_at_300_K_per_cm3": 5.3e+19, "valence_top_at": "Γ", "distance_to_the_next_valence_band_eV": 0.46}, "ground_state": {"method": "r²SCAN+rVV10", "program": "dft", "energy_above_hull_meV_per_atom": 39, "magnetic_order": "none"}, "notes_on_the_results": {"notes": ["The conduction band comes within 0.02 eV of its bottom at Γ too.", "Electrons, whose edge lies at the zone-boundary point k = (0.5, 0, −0.5): 4.99 mₑ along a, 8.67 along b and 380 normal to the ab plane, with a harmonic mean of 9.42. Their band comes within 0.02 eV of that edge at Γ, where the gap counts as direct. Their density-of-states mass, with all bands and valleys, is 16.5 mₑ. At the edge's own wavevector, the next band lies 0.07 eV higher. Among the states within 0.1 eV of the edge, that vertical distance falls to zero.", "Holes, whose edge lies at Γ: 0.24 mₑ along b, 1.36 along a and 140 normal to the ab plane, with a harmonic mean of 0.61. Their density-of-states mass, with all bands and valleys, is 1.65 mₑ. At the edge's own wavevector, the next band lies 0.55 eV lower. Among the states within 0.1 eV of the edge, that vertical distance falls to about 0.46 eV.", "HSE06 puts the conduction bottom at zone-boundary point k = (0, 0, 0.5), so the electrons' masses may differ from these."], "on_the_method": {"known_error": "We have no test on bands as narrow as its electrons', whose masses depend strongly on the functional, and whose real carriers often hop as small polarons."}}, "run_times": {"this_property": ["r²SCAN+rVV10 single point with band energies, 5 runs (14 atoms, 30 k-points): from 5 s (bands at 55 k-points) to 26 s (bands at 320 k-points) on 16 vCPUs (Intel Xeon), summing to 69 s.", "BoltzTraP2, band interpolation and Boltzmann transport (14 atoms, 9 bands, 569 irreducible k-points): 7 s on 4 vCPUs (Intel Xeon).", "Together these used 19 vCPU-minutes."]}}